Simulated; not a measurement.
{"formula": "Lu3Rh9Sn3Si2", "space_group": "P-62m", "property": "orbital make-up of the electronic states", "method": {"name": "r²SCAN, with Löwdin's projections of the states", "program": "our DFT code", "known_error": "In our tests on 61 crystals, our DFT code and VASP agreed within 0.05 eV on a centre and 1 point on a share nine times in ten, but another choice of orbitals often changes a share by 10 to 60% of itself, and typically moves a centre by 0.1 eV, or by 0.3 for an early metal's d and 0.7 for a metal's p."}, "notes": ["Our DFT code projects the states on free atoms' orbitals, made orthogonal by Löwdin's method, and our own script averages over energy, so counts and shares are approximate.", "A shell's centre is the mean energy of the middle 80% of its filled states, over all its element's atoms, and its marks are the means around their 10% and 90% points. Its count includes its share of the bonds, so a formally empty shell has one too.", "Energies are from the Fermi level, and states are counted down to −12 eV, or −17 for Lu 5d, Sn 5s, Sn 5p and Si 3p. A shell may have gaps between its marks, so its centre is a mean and needn't be a level. Weight in a distant band can pull a mark far out, and the centre too.", "Densities of states are of both spins, and are converged to about 5%, except beside narrow peaks and in dips. Those at the Fermi level are averaged over about 0.1 eV, so beside a steep edge they take in its tail.", "The rest of the states lies in shells that aren't named, such as most elements' outer s, or in no orbital, as between the atoms. Most metals' empty p shells aren't projected on, so their neighbours' counts and shares take in part of that weight.", "The d shell of Lu is wide enough to take in part of the neighbours' states, so its weight in the filled states and at the Fermi level can be too high.", "r²SCAN puts Lu's filled 4f levels too high, so their centre is too shallow.", "These states are calculated without spin–orbit coupling, which would split Lu 4f and Sn 5p."], "structure": {"cell": {"a": 9.672, "c": 3.466}, "sites": [["Lu", "3f", 0.4006, 0, 0], ["Rh", "3g", 0.1668, 0, 0.5], ["Rh", "6k", 0.1838, 0.7011, 0.5], ["Sn", "3f", 0.7606, 0, 0], ["Si", "2c", "1/3", "2/3", 0]], "relaxed_in": "r²SCAN", "starting_structure": "a calculated one from the Open Quantum Materials Database"}, "values": {"filled_shells": {"Lu 5d": {"electrons_per_atom": 2.0, "centre_eV": -3.18, "lower_mark_eV": -7.3, "upper_mark_eV": -1.0}, "Lu 4f": {"electrons_per_atom": 14.0, "centre_eV": -4.82, "lower_mark_eV": -4.9, "upper_mark_eV": -4.7}, "Rh 4d": {"electrons_per_atom": 8.4, "centre_eV": -2.9, "lower_mark_eV": -5.0, "upper_mark_eV": -1.3}, "Sn 5s": {"electrons_per_atom": 1.3, "centre_eV": -8.64, "lower_mark_eV": -10.0, "upper_mark_eV": -4.7}, "Sn 5p": {"electrons_per_atom": 2.6, "centre_eV": -3.96, "lower_mark_eV": -6.3, "upper_mark_eV": -1.1}, "Si 3p": {"electrons_per_atom": 2.7, "centre_eV": -4.7, "lower_mark_eV": -6.2, "upper_mark_eV": -1.6}}, "states_at_the_fermi_level_per_eV_per_atom": 0.19, "mean_states_per_eV_per_atom_in_ranges_from_the_fermi_level": {"−1.5 to 0 eV": 0.58, "−0.3 to 0 eV": 0.16, "0 to 0.3 eV": 0.29, "0 to 1.5 eV": 0.5}, "shares_at_the_fermi_level_percent": {"Rh 4d": 48, "Lu 5d": 12, "Sn 5p": 11, "Si 3p": 6, "Sn 5s": 4, "the rest": 19}, "states_at_the_fermi_level_per_eV_per_atom_of_its_element": {"Lu 5d": 0.13, "Lu 4f": 0.001, "Rh 4d": 0.17, "Sn 5s": 0.043, "Sn 5p": 0.12, "Si 3p": 0.092}}, "ground_state": {"method": "r²SCAN", "program": "our DFT code", "energy_above_hull_meV_per_atom": 0, "magnetic_order": "none"}, "notes_on_the_results": {"notes": ["Within 1.5 eV of the Fermi level the density of states, per eV and atom and averaged over about 0.1 eV, is highest (1.38) at the lower end of that range. Within 1.5 eV of the Fermi level it is lowest (0.16) at −0.15 eV."]}, "run_times": {"this_property": ["Our DFT code, r²SCAN single point with density of states (17 atoms, 250 k-points, 1,216-point k-mesh for the density of states): 64 s on 16 vCPUs (AMD EPYC)."]}}